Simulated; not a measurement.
{"fragment": "SiCl2(CH3)2", "formula": "SiC2H6Cl2", "face": "W(110)", "about": "Part of a network of reactions for the thermal atomic layer deposition of W on itself. The slab was cut from the crystal at rev-vdW-DF2's lattice (a = 3.172 Å), and is 6.7 Å thick, with its lowest 50% of atoms held. In rev-vdW-DF2's tests of this slab with Cl, CO and an adatom, a finer k-mesh than the energies' moved an energy of adsorption by up to 0.04 eV (2.1%), a wider cell (where the site was the same) by 0.010 eV (0.5%), and more held layers by 0.02 eV (0.8%), where the percentages are of those energies' mean size.", "method": "Plane-wave PAW DFT. rev-vdW-DF2 made the structures and vibrations, from starts that learned potentials proposed, and r²SCAN+rVV10, optB88-vdW and RPBE are single points on those structures. optB88-vdW is close kin to rev-vdW-DF2, so their agreement shows little, and RPBE has no dispersion, so it binds large fragments too weakly. A star marks what is adsorbed. Each fragment is alone in its cell on a clean face, where a film that grows is crowded and rough. Energies are electronic, with no zero-point energy unless they say so. The slab is W64, with its lowest 32 atoms held, in a cell of 1.14 nm² by 25 Å, with a dipole correction. Its k-mesh is 3×3 for structures and 3×3 for energies, which are extrapolated from a Gaussian smearing of 0.2 eV. Each energy had a search for lower electronic states. rev-vdW-DF2's also tested for a magnet, and the other methods have spin only where it found one. Free molecules and solids were relaxed in rev-vdW-DF2 too, in cells and meshes of their own, and each method has one cutoff for them and the slab. Atoms count as bonded within 1.22 times the sum of their covalent radii plus 0.1 Å, and hollows of different stacking aren't told apart. Wavenumbers are with the slab held still, so by the reduced mass the stretch of a bond to one of its atoms is too low, by up to about half where that atom is much the lighter.", "search": "The learned potential PET-MAD relaxed 112 starts, which were made by bringing the free molecule down onto the face, so a form that lies behind a barrier isn't among them. It then tried 96 changes to the lowest. Another learned potential relaxed 144 more starts. DFT relaxed 5 of the proposed structures.", "known_errors": ["Against 9 binding energies of H, O and small molecules on Ru, Rh and Ir, derived from measurements, the mean absolute error was 0.33 eV (29% of the mean size) in rev-vdW-DF2, 0.49 (43%) in r²SCAN+rVV10, 0.33 (29%) in optB88-vdW and 0.29 (25%) in RPBE. In rev-vdW-DF2, all of them were too strong. RPBE's error is mostly that of NH₃ and two alkanes, which it binds too weakly or not at all. In rev-vdW-DF2, 7 differences between them of over 0.2 eV (0.61 on average) were 25% off, and 100% had the right sign. So rev-vdW-DF2 missed our pass mark (0.2 eV and 25%, with differences under 50% off and 85% right in sign). Trends between faces are barely tested. No measured case had a halogen, a precursor or a large ligand, or was on Mo or a compound.", "A random 75 early fragments were searched again, about three times as hard and from another seed. In rev-vdW-DF2 that found a state over 0.1 eV lower (3% of a mean formation energy) in 6 of them, by at most 0.8 eV. The larger ones among them had had about 50 to 65 starts on PET-MAD, where later ones have 112."], "adsorption_energy_eV": {"reaction": "SiCl2(CH3)2(g) → SiCl2(CH3)2*", "rev-vdW-DF2": -0.69, "r²SCAN+rVV10": -0.84, "optB88-vdW": -0.74, "RPBE": 0.36, "range": "1.20 eV, 183% of their mean size (0.15 eV without RPBE)", "signs": "differ, but only by RPBE's"}, "formation_energy_eV": {"reaction": "2 CH4(g) + SiH4(g) + 2 HCl(g) → SiCl2(CH3)2* + 4 H2(g)", "rev-vdW-DF2": -2.13, "r²SCAN+rVV10": -2.34, "optB88-vdW": -2.24, "RPBE": -0.65, "range": "1.69 eV, 92% of their mean size (0.21 eV without RPBE)", "signs": "agree"}, "desorption": {"about": "Whole, by detailed balance with an ideal gas, assuming that every collision sticks with no barrier, on 15 sites a nm². It may react sooner. The adsorbate's atoms vibrate harmonically on a rigid slab, with imaginary modes and those under 50 cm⁻¹ raised to that, which understates the entropy of what is loosely bound.", "°C": [200, 300, 400], "rev-vdW-DF2_zero_point_change_on_adsorbing_eV": 0.0, "free_energy_of_adsorption_at_10_Pa_eV": {"rev-vdW-DF2": [0.54, 0.78, 1.02], "r²SCAN+rVV10": [0.39, 0.63, 0.87], "optB88-vdW": [0.48, 0.73, 0.97]}, "log10_rate_constant_per_s": {"rev-vdW-DF2": [9.6, 10.7, 11.4], "r²SCAN+rVV10": [8.0, 9.4, 10.3], "optB88-vdW": [9.0, 10.2, 11.0], "range": [1.6, 1.3, 1.1]}, "unbound_at_this_structure_or_too_weakly_bound_for_a_rate_in": ["RPBE"]}, "in_rev-vdW-DF2": {"bonded": "Cl to 1 W (×2)", "bonds_to_the_slab_Å": {"Cl10–W(s)": [2.74], "Cl11–W(s)": [2.74]}, "own_bonds_Å": {"C1–Si5": 1.85, "Si5–C6": 1.86, "Si5–Cl10": 2.11, "Si5–Cl11": 2.11}, "bader_charge_e": -0.06, "bader_charges_e": {"C1": -0.78, "Si5": 2.76, "C6": -0.74, "Cl10": -0.76, "Cl11": -0.76}, "work_function_eV": {"clean": 5.02, "with_it": 3.6}, "d_band_centre_of_the_bonded_atoms_when_clean_eV": 0.0, "largest_move_of_a_slab_atom_Å": 0.06, "wavenumbers_cm-1": "38 41 50 64 84 92 123 161 164 165 209 212 223 405 459 665 687 737 788 796 833 1244 1248 1371 1377 1401 1405 2890 2950 2978 3018 3025 3038", "poses_and_their_eV_above_it_on_the_structures_mesh": [["Cl to 1 W (×2)", 0.0], ["Cl to 1 W (×2)", 0.04], ["Cl to 1 W", 0.09]], "structure_Å": "C1 0.00 0.00 3.79; H2 -0.33 0.25 2.76; H3 -0.83 -0.52 4.29; H4 0.21 0.95 4.31; Si5 1.51 -1.07 3.80; C6 2.16 -1.53 5.48; H7 2.42 -0.62 6.04; H8 3.05 -2.16 5.39; H9 1.39 -2.08 6.04; Cl10 1.14 -2.88 2.79; Cl11 3.09 -0.11 2.79; W(s) 1.06 -2.69 0.06; W(s) 2.89 -0.10 0.06"}, "run_times": ["a search for a fragment's poses with the learned potential PET-MAD (75 atoms): 442 s on 16 vCPUs (Intel Xeon).", "relaxations with a learned potential, and not DFT (75 atoms): 17 s on one shared H100.", "rev-vdW-DF2 relaxation of a slab, 6 runs (64 to 75 atoms): 78 to 584 s each on 16 vCPUs (AMD EPYC, Intel Xeon).", "rev-vdW-DF2 single point on a slab, with a search for lower electronic states, 4 runs (64 to 75 atoms): 122 to 1,857 s each on 16 vCPUs (AMD EPYC, Intel Xeon).", "r²SCAN+rVV10 single point on a slab, with a search for lower electronic states, 2 runs (64 to 75 atoms): 151 to 160 s each on 16 vCPUs (AMD EPYC).", "optB88-vdW single point on a slab, with a search for lower electronic states, 2 runs (64 to 75 atoms): 45 to 49 s each on 16 vCPUs (AMD EPYC).", "RPBE single point on a slab, with a search for lower electronic states, 2 runs (64 to 75 atoms): 29 to 54 s each on 16 vCPUs (AMD EPYC).", "rev-vdW-DF2 force constants of an adsorbate by finite differences in the DFT code, 2 runs (75 atoms): 1,879 to 2,020 s each on 16 vCPUs (Intel Xeon)."]}